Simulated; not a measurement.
{"formula": "Sr2CaSnS4", "space_group": "P2/m", "property": "orbital make-up of the electronic states", "method": {"name": "r²SCAN+rVV10, with Löwdin's projections of the states", "program": "our DFT code", "known_error": "In our tests on 61 crystals, our DFT code and VASP agreed within 0.05 eV on a centre and 1 point on a share nine times in ten, but another choice of orbitals often changes a share by 10 to 60% of itself, and typically moves a centre by 0.1 eV, or by 0.3 for an early metal's d and 0.7 for a metal's p."}, "notes": ["Our DFT code projects the states on free atoms' orbitals, made orthogonal by Löwdin's method, and our own script averages over energy, so counts and shares are approximate.", "A shell's centre is the mean energy of the middle 80% of its filled states, over all its element's atoms, and its marks are the means around their 10% and 90% points. Its count includes its share of the bonds, so a formally empty shell has one too.", "Energies are from the valence-band top, and states are counted down to −17 eV. A shell may have gaps between its marks, so its centre is a mean and needn't be a level. Weight in a distant band can pull a mark far out, and the centre too.", "The shares of the highest filled and the lowest empty state are means over any states that are degenerate with them. Those within 0.3 eV can differ, since a flatter band nearby can outweigh that state.", "The rest of the states lies in shells that aren't named, such as most elements' outer s, or in no orbital, as between the atoms. Most metals' empty p shells aren't projected on, so their neighbours' counts and shares take in part of that weight.", "The empty d shells of Sr and Ca are projected on for the shares, and not for the counts.", "The d shells of Sr and Ca are wide enough to take in part of the neighbours' states, so their weight in the filled states can be too high.", "These states are calculated without spin–orbit coupling, which would split Sn 5p.", "The remaining notes are on the crystal's structure and ground state.", "The gap in r²SCAN+rVV10 is typically 20 to 30% too narrow, by our tests."], "structure": {"cell": {"a": 7.19, "b": 4.164, "c": 7.246, "beta": 109.43}, "sites": [["Sr", "1a", 0, 0, 0], ["Sr", "1f", 0, 0.5, 0.5], ["Ca", "1e", 0.5, 0.5, 0], ["Sn", "1g", 0.5, 0, 0.5], ["S", "2m", 0.2605, 0, 0.7578], ["S", "2n", 0.2574, 0.5, 0.2473]], "relaxed_in": "r²SCAN+rVV10", "starting_structure": "a calculated one from the Alexandria database"}, "values": {"filled_shells": {"Sn 5s": {"electrons_per_atom": 1.9, "centre_eV": -5.08, "lower_mark_eV": -8.1, "upper_mark_eV": -0.3}, "Sn 5p": {"electrons_per_atom": 1.6, "centre_eV": null, "lower_mark_eV": null, "upper_mark_eV": -2.6}, "S 3p": {"electrons_per_atom": 5.2, "centre_eV": -2.44, "lower_mark_eV": -3.8, "upper_mark_eV": -1.4}}, "shares_within_0.3_eV_of_the_valence_band_top_percent": {"S 3p": 56, "Sn 5s": 29, "Sr 4d": 8, "Ca 3d": 2, "the rest": 4}, "shares_within_0.3_eV_of_the_conduction_band_bottom_percent": {"Sr 4d": 60, "Ca 3d": 27, "S 3p": 3, "Sn 5p": 2, "the rest": 8}, "shares_of_the_highest_filled_state_percent": {"S 3p": 60, "Sn 5s": 32, "Sr 4d": 5, "the rest": 3}, "shares_of_the_lowest_empty_state_percent": {"Sr 4d": 62, "Ca 3d": 30, "S 3p": 1, "the rest": 7}}, "ground_state": {"method": "r²SCAN+rVV10", "program": "our DFT code", "energy_above_hull_meV_per_atom": 57, "magnetic_order": "none"}, "notes_on_the_results": {"notes": ["Part of Sn 5p lies far down, among the s bands, which pull its lower mark down to −12.2 eV, and can pull its centre too, which comes out at −4.34 eV, so neither is given as a value."]}, "run_times": {"this_property": ["Our DFT code, r²SCAN+rVV10 single point with density of states, 2 runs (8 atoms, 96 k-points, 832-point k-mesh for the density of states): 20 to 24 s each on 16 vCPUs (AMD EPYC).", "Of these, the runs added for the analysis of the shells (methods run: r²SCAN+rVV10) used 6.4 vCPU-minutes.", "Of these, the runs added for the analysis of the band edges (methods run: r²SCAN+rVV10) used 5.3 vCPU-minutes.", "A calculation may also rest on runs that weren't added for it."]}}